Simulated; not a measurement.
{"step": "ScCp2Cl* + H* → ScCp2* + HCl*", "abbreviations": {"Cp": "cyclopentadienyl, C5H5"}, "face": "Al₃Sc(111)", "about": "Part of a network of reactions for the thermal atomic layer deposition of Al3Sc on itself. The slab was cut from the crystal at rev-vdW-DF2's lattice (a = 4.094 Å), and is 7.3 Å thick, with its lowest 50% of atoms held and Al and Sc outermost. In rev-vdW-DF2 it had the lowest surface energy of 9 endings of 5 low-index faces that aren't polar, each in its smallest cell, at chemical potentials midway between those of the film's equilibria with its two neighbouring solids. In rev-vdW-DF2's tests of this slab with Cl, CO and an adatom, a finer k-mesh than the energies' moved an energy of adsorption by up to 0.03 eV (2.3%), a wider cell (where the site was the same) by 0.04 eV (2.8%), and more held layers by 0.11 eV (7.6%), where the percentages are of those energies' mean size.", "method": "Plane-wave PAW DFT in our DFT code. rev-vdW-DF2 made the structures and vibrations, from starts that learned potentials proposed, and r²SCAN+rVV10, optB88-vdW and RPBE are single points on those structures. optB88-vdW is close kin to rev-vdW-DF2, so their agreement shows little, and RPBE has no dispersion, so it binds large fragments too weakly. A star marks what is adsorbed. Each fragment is alone in its cell on a clean face, where a film that grows is crowded and rough. Energies are electronic, with no zero-point energy unless they say so. The slab is Al84Sc28, with its lowest 56 atoms held, in a cell of 2.03 nm² by 27.5 Å, with a dipole correction. Its k-mesh is 2×2 shifted for structures and 2×2 shifted for energies, which are extrapolated from a Gaussian smearing of 0.2 eV. Each energy had a search for lower electronic states. rev-vdW-DF2's also tested for a magnet, and the other methods have spin only where it found one. Wavenumbers are with the slab held still, so by the reduced mass the stretch of a bond to one of its atoms is too low, by up to about half where that atom is much the lighter. Reactants and products are each at their lowest found, and apart, from runs that aren't among those timed here. For a metal complex that any cycle doses, a whole silane, H2, O2, O3 and N2O, that is only among the forms in which it lands from the gas. Atoms count as bonded within 1.22 times the sum of their covalent radii plus 0.1 Å, and hollows of different stacking aren't told apart.", "search": "The learned potential PET-MAD began 36 scans and 80 guesses with the bonds half made, and refined the lowest. DFT tried 1 of the lowest paths, and a lower one may exist. Moves between sites and conformers are taken to be faster than the step. One calculator jumped between all these structures, which is the likely cause of any warning on its trajectory's energy.", "known_errors": ["Against 15 barriers of small molecules on Ru, Rh, Ir and NiAl, derived from measurements (three are those of functionals that match molecular beams, one of them RPBE), the mean absolute error was 0.41 eV (46% of the mean size) in rev-vdW-DF2, 0.50 (55%) in r²SCAN+rVV10, 0.35 (39%) in optB88-vdW and 0.16 (18%) in RPBE. On average rev-vdW-DF2 put the 7 from the gas 0.56 eV (77%) too low, the 5 splittings on the surface 0.29 eV (31%) too low and the 3 recombinations 0.28 eV (22%) too high. In rev-vdW-DF2, 29 differences between them of over 0.2 eV (0.87 on average) were 58% off, and 86% had the right sign. So rev-vdW-DF2 missed our pass mark (0.2 eV and 25%, with differences under 50% off and 85% right in sign). RPBE met it. Trends between faces are barely tested. No measured case had a halogen, a precursor or a large ligand, or was on Mo or a silicide.", "In all 26 whole reactions that were checked against tabulated enthalpies (of metal halides, carbonyls and RuO₄), all four methods put the way from the gaseous precursor to the film too far uphill, by a mean 1.6 to 1.9 eV a molecule (47% to 57% of the mean size). Their spread doesn't show this error, and how it's shared among the steps is unknown.", "A random 162 steps were searched again on PET-MAD alone, about three times as hard and from another seed. In rev-vdW-DF2 its top was over 0.1 eV lower (about 14% of a typical barrier) in 24, and that much higher in 11. Only 10 of the lower ones were converged saddles that lead to the products, and those were at most 0.5 eV lower.", "As a test of the program alone, VASP made r²SCAN+rVV10 single points on the same structures for 1099 steps of smaller fragments without spin. Its barriers differed from our DFT code's by a mean 0.004 eV (0.6% of their mean size), and by at most 0.03."], "outcome": "On the lowest proposed path DFT found no saddle, and its products relaxed straight back to the reactants. The path may rise further, so the barrier is a lower bound for it. The top is no stationary point: DFT relaxed it with its reacting coordinates held where PET-MAD's path was highest, and with springs on any other bond within the adsorbate that was about to part.", "reaction_energy_eV": {"rev-vdW-DF2": 1.81, "r²SCAN+rVV10": 1.92, "optB88-vdW": 1.98, "RPBE": 2.06, "range": "0.25 eV, 13% of their mean size (0.17 eV without RPBE)", "signs": "agree"}, "in_rev-vdW-DF2": {"apart": {"ScCp2Cl*": "Cl to 1 Sc", "H*": "H to 2 Al and 1 Sc", "ScCp2*": "Sc to 3 Al and 1 Sc; C to 1 Sc (×5)", "HCl*": "Cl to 1 Sc"}, "along_the_path": {"before": {"eV_against_the_top_on_the_structures_mesh": -1.92, "parting_Sc1–Cl22_Å": 2.7, "forming_Cl22–H23_Å": 3.07, "bonded": "Sc to 2 Al; C to 1 Sc; H to 1 Sc; Cl to 1 Al and 1 Sc; H to 2 Al and 1 Sc"}, "top": {"eV_against_the_top_on_the_structures_mesh": 0.0, "parting_Sc1–Cl22_Å": 4.49, "forming_Cl22–H23_Å": 1.31, "bonded": "Sc to 2 Al; C to 1 Sc; H to 1 Sc (×2); Cl to 1 Sc"}}, "at_the_top": {"bonds_to_the_slab_Å": {"Sc1–Al(s)": [2.92, 3.44], "C2–Sc(s)": [2.81], "H3–Sc(s)": [2.17], "H13–Sc(s)": [2.24], "Cl22–Sc(s)": [2.92]}, "own_bonds_Å": {"Sc1–C2": 2.61, "Sc1–C4": 2.59, "C2–C4": 1.42, "Sc1–C6": 2.49, "C4–C6": 1.41, "Sc1–C8": 2.46, "C6–C8": 1.43, "Sc1–C10": 2.53, "C2–C10": 1.42, "C8–C10": 1.41, "Sc1–C12": 2.56, "Sc1–C14": 2.53, "C12–C14": 1.42, "Sc1–C16": 2.52, "C14–C16": 1.41, "Sc1–C18": 2.5, "C16–C18": 1.42, "Sc1–C20": 2.56, "C12–C20": 1.42, "C18–C20": 1.42, "Cl22–H23": 1.31}, "bader_charge_e": 0.13, "bader_charges_e": {"Sc1": 1.57, "C2": -0.21, "C4": -0.13, "C6": -0.14, "C8": -0.15, "C10": -0.15, "C12": -0.2, "C14": -0.15, "C16": -0.11, "C18": -0.15, "C20": -0.16, "Cl22": -0.39}, "work_function_eV": {"clean": 4.43, "with_it": 3.9}, "d_band_centre_of_the_bonded_atoms_when_clean_eV": 1.96, "largest_move_of_a_slab_atom_Å": 0.14, "wavenumbers_cm-1": "479i 239i 25 33 44 64 77 83 88 89 115 117 132 188 213 226 231 270 306 319 587 589 590 599 755 764 779 791 797 806 817 820 824 834 875 886 899 909 974 988 1019 1026 1037 1042 1056 1061 1126 1129 1224 1228 1343 1345 1363 1364 1417 1418 1421 1423 2372 2893 2942 3104 3118 3125 3127 3135 3140 3153 3161", "structure_Å": "Sc1 0.00 0.00 2.67; C2 -2.25 1.32 2.65; H3 -2.94 1.80 1.93; C4 -2.50 0.11 3.34; H5 -3.21 -0.66 3.04; C6 -1.69 0.09 4.49; H7 -1.68 -0.69 5.24; C8 -0.94 1.31 4.52; H9 -0.24 1.61 5.30; C10 -1.28 2.06 3.38; H11 -0.91 3.05 3.13; C12 1.80 -1.83 2.73; H13 2.15 -2.62 2.05; C14 0.89 -2.08 3.79; H15 0.25 -2.95 3.89; C16 1.02 -1.03 4.73; H17 0.49 -0.94 5.67; C18 1.96 -0.09 4.22; H19 2.28 0.83 4.70; C20 2.47 -0.61 3.00; H21 3.28 -0.17 2.42; Cl22 3.21 3.13 2.81; H23 3.99 2.45 2.02; Al(s) -0.51 -0.71 -0.12; Al(s) 0.09 2.16 -0.01; Sc(s) -2.63 1.21 -0.13; Sc(s) 1.69 -2.53 -0.14; Sc(s) 2.81 3.13 -0.08"}}, "notes": ["ScCp2Cl* is taken as it lands from the gas, with no full bond from its Sc to the slab. A form with one may be much lower, and may be the one in which it lands on another face.", "Whatever has over nine atoms other than H is in a wider cell than the rest. Each energy is taken against its own cell's clean slab."], "run_times": ["a search for a fragment's poses with the learned potential PET-MAD (134 atoms): 1,449 s on 16 vCPUs (Intel Xeon).", "a search for a step's saddles with the learned potential PET-MAD (135 atoms): 2,741 s on 16 vCPUs (Intel Xeon).", "rev-vdW-DF2 search for a saddle and its ends in our DFT code, with the learned potential PET-MAD choosing the steps (135 atoms): 1,445 s on 16 vCPUs (AMD EPYC).", "rev-vdW-DF2 relaxation of a slab in our DFT code (112 atoms): 53 s on 16 vCPUs (AMD EPYC).", "rev-vdW-DF2 single point on a slab in our DFT code, with a search for lower electronic states, 3 runs (112 to 135 atoms): 47 to 405 s each on 16 vCPUs (AMD EPYC).", "r²SCAN+rVV10 single point on a slab in our DFT code, with a search for lower electronic states, 2 runs (112 to 135 atoms): 153 to 278 s each on 16 vCPUs (AMD EPYC, Intel Xeon).", "optB88-vdW single point on a slab in our DFT code, with a search for lower electronic states, 2 runs (112 to 135 atoms): 37 to 97 s each on 16 vCPUs (AMD EPYC, Intel Xeon).", "RPBE single point on a slab in our DFT code, with a search for lower electronic states, 2 runs (112 to 135 atoms): 37 to 45 s each on 16 vCPUs (AMD EPYC, Intel Xeon).", "rev-vdW-DF2 force constants of an adsorbate by finite differences in our DFT code, 4 runs (135 atoms): 757 to 3,089 s each on 16 vCPUs (AMD EPYC, Intel Xeon)."]}